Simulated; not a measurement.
{"material": "amorphous SiO₂/largely crystalline HfO₂ with an oxide layer of 50% Mg and 50% Sc, at 10.9×10¹⁴ cations/cm²", "family": "thinner and thicker dipole layers between amorphous silica and largely crystalline hafnia", "design": {"dopant": "Sc", "codopant": "Mg", "share": 50, "cations": 12}, "added_cations_1e14_per_cm2": {"Mg": 5.44, "Sc": 5.44}, "method": "Learned potentials made this structure. NEP89 quenched the two films, and PET-MAD relaxed them, and then, with every mass set to 25 u, melted the middle of the stack at 5000 K, held it at 3200 K for 4.5 ps, cooled it to 1400 K in 9 ps and then to 100 K, and relaxed it. r²SCAN at 500 eV (PAW, Γ point, dipole correction) then relaxed it for up to 12 steps, towards 0.12 eV/Å. Atoms tagged 0 stayed where the potentials put them, and those tagged 2 moved as one body. The undoped stacks' and crystalline oxides' values were calculated beforehand in the DFT code, with the same PAW files. A threshold shift is the vacuum step of a blank, which is the same stack with a layer of HfO₂, less this stack's. The blank's layer has as many cations as this one. What HSE06 adds to the blank is taken from a blank with eight. No cell was tested for whether bonds still join the silica to the hafnia.", "check_against_measurements": "At this dose the method failed its check. With La, Al and Y, mean shifts from the blank were 0.37 V off, where predicting no shift gives 0.29, though the three came out in the measured order. From the stack with no layer, which wasn't the check's zero, they were 0.20 V off. The measured values were interpolated or scaled from other doses, and the other elements and quantities are unchecked at this one. Measured with Mg alone, in other stacks: −0.2 V (Ritzenthaler et al., ICICDT 2015) and −0.5 V (Sato et al., VLSI Symposium 2008), both at unknown doses. Measured with Sc alone, in other stacks: −0.05 V for a whole film of its oxide, with fixed charge taken out (Adachi et al., ECS Transactions 11(4), 157, 2007).", "limits": "There is no silicon channel, gate metal or fixed charge, and the layer was put at the interface by hand. The potentials have no explicit long-range electrostatics. PET-MAD's energies favour large dipoles more than r²SCAN's do, so it probably exaggerates differences between layers. The slab's free faces can set its gap. The melt's height is fixed by an assumed volume for each oxide, which the added thickness mostly repeats.", "note": "This is one small glass. Its step scatters from glass to glass by 0.6 to 1.2 V, depending on the layer, so only the mean of many is a prediction. A state's shares are as the DFT code divides it among the atoms, and another division would give other shares.", "zero_of_the_shifts": "The blank only adds HfO₂ to HfO₂, which should shift nothing, yet its vacuum step lies 0.41 ± 0.05 V from that of the stack with no layer, for an unknown cause. So the zero of these shifts is unsure by about that much, and those from the blank were mostly more negative than the measured ones.", "threshold_shift_of_all_cells_V": {"mean": -0.558, "standard_error": 0.078, "cells": 127, "mean_from_the_stack_with_no_layer": -0.146}, "r2SCAN": {"vacuum_step_hafnia_less_silica_eV": -1.817, "slab_gap_eV": 3.944, "highest_filled_state_shares": {"Si": 0.03, "O": 0.94, "Hf": 0.01, "Sc": 0.01, "Mg": 0.01}, "lowest_empty_state_shares": {"Si": 0.0, "O": 0.41, "Hf": 0.59, "Sc": 0.0, "Mg": 0.01}, "threshold_shift_V": -0.006, "largest_force_left_eV_per_angstrom": 0.536, "dopants": {"Mg": {"effective_coordination_number": 4.57, "oxygen_bond_angstrom": 2.027, "share_of_its_oxygens_on_Si": 0.36, "share_of_its_oxygens_on_Hf": 0.68}, "Sc": {"effective_coordination_number": 4.84, "oxygen_bond_angstrom": 2.075, "share_of_its_oxygens_on_Si": 0.19, "share_of_its_oxygens_on_Hf": 0.81}}, "Si_O_Si_bridges": 42, "oxygens_on_one_Si": 12, "O_O_bonds": 0}, "structure_from_the_learned_potentials": {"cell_angstrom": [10.5, 10.5, 29.0], "elements": "Si Si Si O O O O O Si O O O O O O O O O Si O Si O O O Si O O O O O Si O Si O O Si Si O Si Si Si O O O Si O O O Si O O Si O Si Si O O O O O O O O Si O O O Si Si O Si Si Hf O O Hf Hf O Hf O O O O O O Hf O Hf O Hf Hf O O Hf Hf O O O O Hf O O Hf O O O O Hf Hf Hf O Hf O O O O O Hf O O O O O Hf O Hf Hf O Hf O O O Hf O Hf O O O O O Hf O O O O O O O Sc O Mg O Mg O Sc O Mg O O O O Sc O Sc Mg Sc Mg O O Mg Sc", "tags": "101000110010010110110100101010110101100011110110011011010001100101011000122122212221121222221212122211121121112211112121112121221111222221211121111111111111111111111111111", "positions_angstrom": [[4.616, 8.752, 10.94], [5.356, 6.507, 5.697], [5.46, 1.777, 9.031], [4.18, 5.397, 5.536], [1.628, 4.806, 5.465], [1.114, 8.47, 7.631], [6.027, 0.698, 10.1], [4.636, 2.792, 9.919], [8.049, 5.33, 5.909], [6.78, 2.412, 8.362], [4.305, 0.629, 18.035], [6.089, 2.103, 5.845], [2.906, 4.525, 7.76], [2.023, 0.053, 12.133], [0.042, 10.028, 5.832], [8.584, 2.998, 11.086], [3.249, 3.519, 11.86], [6.75, 5.894, 5.104], [2.912, 5.621, 9.04], [5.674, 9.57, 12.007], [1.043, 8.726, 6.039], [5.419, 8.11, 9.655], [2.514, 9.02, 5.48], [9.442, 9.755, 8.165], [0.503, 1.715, 9.333], [4.476, 9.098, 7.383], [3.626, 9.87, 10.238], [7.927, 3.803, 6.417], [10.026, 1.751, 12.922], [8.487, 1.21, 6.614], [9.65, 4.034, 10.45], [1.943, 1.168, 9.81], [0.017, 8.71, 8.789], [10.406, 4.74, 11.684], [3.513, 2.834, 5.823], [2.969, 1.293, 15.253], [9.102, 1.549, 11.613], [0.571, 7.324, 5.379], [4.574, 1.642, 6.196], [4.758, 7.742, 8.217], [6.023, 3.364, 13.242], [9.922, 0.966, 10.329], [7.862, 0.585, 12.003], [5.52, 1.743, 12.6], [0.358, 5.767, 5.818], [0.29, 3.283, 9.563], [0.916, 9.204, 10.046], [5.62, 6.753, 7.28], [9.351, 6.058, 8.343], [1.629, 5.844, 10.063], [8.867, 5.002, 9.442], [4.083, 9.208, 5.802], [4.167, 5.278, 10.006], [1.05, 5.932, 11.63], [9.804, 0.37, 7.036], [9.68, 7.402, 9.167], [4.896, 7.964, 5.078], [0.142, 5.61, 7.438], [4.504, 1.344, 7.801], [8.149, 7.179, 14.478], [2.11, 5.739, 12.815], [0.369, 1.413, 7.741], [4.37, 0.25, 5.379], [4.464, 4.025, 10.958], [9.456, 5.36, 5.082], [3.744, 7.787, 11.785], [3.315, 7.041, 8.384], [2.074, 10.206, 10.566], [6.283, 0.566, 11.695], [8.207, 6.273, 7.229], [3.06, 4.377, 6.137], [7.349, 2.369, 6.826], [4.543, 5.131, 19.788], [9.882, 5.181, 23.866], [6.385, 7.988, 23.921], [8.079, 0.05, 19.7], [1.135, 9.139, 23.49], [9.884, 10.43, 23.867], [8.132, 3.888, 23.495], [10.357, 6.406, 15.568], [1.134, 7.669, 22.1], [1.132, 5.144, 21.908], [2.882, 5.181, 23.861], [4.217, 0.274, 15.22], [6.922, 9.985, 15.502], [2.884, 1.305, 22.391], [1.569, 8.227, 14.454], [8.136, 9.138, 23.494], [6.38, 2.738, 23.922], [6.383, 1.302, 22.397], [1.133, 3.889, 23.49], [8.131, 2.417, 22.108], [8.666, 3.581, 19.091], [2.884, 6.555, 22.392], [4.907, 5.617, 15.708], [4.642, 10.394, 21.909], [6.578, 9.396, 18.899], [2.884, 7.991, 23.917], [4.639, 5.145, 21.91], [4.634, 3.888, 23.492], [9.557, 1.686, 15.816], [3.039, 2.411, 16.432], [9.794, 2.515, 17.792], [8.134, 7.668, 22.106], [8.294, 6.657, 18.16], [9.619, 9.17, 19.774], [8.133, 5.141, 21.911], [0.851, 10.415, 19.815], [10.169, 7.691, 13.969], [1.027, 4.943, 16.309], [4.636, 7.669, 22.103], [9.881, 1.302, 22.394], [1.204, 6.38, 18.015], [9.975, 6.231, 20.203], [8.531, 0.814, 17.908], [6.382, 6.098, 20.104], [8.133, 10.392, 21.912], [8.81, 10.338, 15.963], [6.383, 5.179, 23.869], [9.478, 4.143, 16.532], [5.819, 4.22, 11.849], [1.113, 3.687, 18.209], [1.132, 10.394, 21.908], [8.271, 5.325, 19.745], [9.887, 7.99, 23.918], [4.819, 10.342, 19.784], [4.637, 9.139, 23.492], [1.131, 2.418, 22.1], [2.974, 7.476, 18.377], [1.47, 8.865, 18.678], [6.39, 1.084, 20.313], [3.343, 8.529, 16.746], [6.385, 6.552, 22.395], [4.634, 2.419, 22.102], [9.883, 6.553, 22.393], [6.384, 10.429, 23.87], [2.885, 10.431, 23.86], [2.818, 0.828, 20.171], [2.882, 2.741, 23.916], [9.821, 1.205, 20.29], [2.767, 2.106, 18.334], [0.94, 1.137, 18.206], [9.884, 2.74, 23.919], [0.793, 3.889, 14.64], [4.52, 6.071, 18.004], [9.957, 8.934, 16.848], [3.856, 3.408, 19.361], [0.151, 7.229, 12.11], [9.473, 3.11, 14.415], [7.528, 3.277, 13.796], [2.643, 4.044, 13.719], [2.898, 5.312, 15.724], [3.355, 1.613, 12.159], [2.673, 2.031, 13.88], [10.136, 7.727, 18.494], [5.973, 7.764, 16.432], [0.79, 0.395, 13.603], [2.878, 6.148, 20.192], [1.596, 0.395, 15.451], [6.651, 5.014, 16.39], [4.89, 6.95, 14.245], [1.489, 9.116, 16.197], [4.256, 8.474, 19.491], [5.086, 9.786, 16.625], [6.299, 7.462, 18.368], [8.326, 5.902, 16.191], [3.075, 7.304, 13.463], [9.73, 9.66, 14.236], [4.943, 3.991, 14.309], [1.145, 5.148, 19.739], [6.458, 8.167, 14.531]]}, "structure_after_r2SCAN": {"cell_angstrom": [10.5, 10.5, 29.0], "elements": "Si Si Si O O O O O Si O O O O O O O O O Si O Si O O O Si O O O O O Si O Si O O Si Si O Si Si Si O O O Si O O O Si O O Si O Si Si O O O O O O O O Si O O O Si Si O Si Si Hf O O Hf Hf O Hf O O O O O O Hf O Hf O Hf Hf O O Hf Hf O O O O Hf O O Hf O O O O Hf Hf Hf O Hf O O O O O Hf O O O O O Hf O Hf Hf O Hf O O O Hf O Hf O O O O O Hf O O O O O O O Sc O Mg O Mg O Sc O Mg O O O O Sc O Sc Mg Sc Mg O O Mg Sc", "tags": "101000110010010110110100101010110101100011110110011011010001100101011000122122212221121222221212122211121121112211112121112121221111222221211121111111111111111111111111111", "positions_angstrom": [[4.607, 8.721, 10.888], [5.356, 6.507, 5.697], [5.477, 1.731, 9.032], [4.18, 5.397, 5.536], [1.628, 4.806, 5.465], [1.114, 8.47, 7.631], [6.045, 0.612, 10.04], [4.638, 2.659, 10.029], [8.049, 5.33, 5.909], [6.78, 2.412, 8.362], [4.288, -0.035, 17.706], [6.089, 2.103, 5.845], [2.906, 4.525, 7.76], [2.05, -0.046, 12.044], [0.042, 10.028, 5.832], [8.659, 2.856, 11.064], [3.271, 3.711, 11.758], [6.75, 5.894, 5.104], [2.987, 5.597, 9.046], [5.638, 9.526, 11.953], [1.043, 8.726, 6.039], [5.455, 8.059, 9.647], [2.514, 9.02, 5.48], [9.442, 9.755, 8.165], [0.571, 1.712, 9.296], [4.476, 9.098, 7.383], [3.649, 9.808, 10.09], [7.927, 3.803, 6.417], [10.1, 1.344, 12.734], [8.487, 1.21, 6.614], [9.682, 3.969, 10.454], [2.005, 1.177, 9.863], [0.017, 8.71, 8.789], [10.463, 4.613, 11.698], [3.513, 2.834, 5.823], [2.816, 0.992, 14.839], [9.147, 1.34, 11.441], [0.571, 7.324, 5.379], [4.574, 1.642, 6.196], [4.758, 7.742, 8.217], [6.245, 3.309, 13.173], [9.969, 0.875, 10.142], [7.956, 0.31, 11.75], [5.936, 1.727, 12.607], [0.358, 5.767, 5.818], [0.358, 3.262, 9.574], [0.924, 9.161, 10.038], [5.62, 6.753, 7.28], [9.351, 6.058, 8.343], [1.746, 5.766, 10.129], [8.917, 4.969, 9.456], [4.083, 9.208, 5.802], [4.346, 5.228, 9.869], [1.086, 5.831, 11.666], [9.804, 0.37, 7.036], [9.683, 7.397, 9.17], [4.896, 7.964, 5.078], [0.142, 5.61, 7.438], [4.504, 1.344, 7.801], [8.179, 6.577, 14.323], [2.042, 5.69, 12.95], [0.369, 1.413, 7.741], [4.37, 0.25, 5.379], [4.586, 4.036, 10.921], [9.456, 5.36, 5.082], [3.663, 7.777, 11.688], [3.315, 7.041, 8.384], [2.127, 10.107, 10.498], [6.354, 0.472, 11.632], [8.207, 6.273, 7.229], [3.06, 4.377, 6.137], [7.349, 2.369, 6.826], [4.605, 4.528, 19.457], [9.912, 4.436, 23.526], [6.415, 7.243, 23.581], [8.061, -0.774, 19.38], [1.165, 8.394, 23.15], [9.914, 9.686, 23.527], [8.162, 3.144, 23.155], [10.382, 5.946, 15.658], [1.164, 6.924, 21.76], [1.162, 4.4, 21.568], [2.912, 4.436, 23.522], [3.703, -0.4, 14.968], [6.749, 9.532, 15.12], [2.914, 0.561, 22.052], [1.472, 8.207, 14.29], [8.165, 8.393, 23.155], [6.41, 1.994, 23.582], [6.412, 0.557, 22.057], [1.163, 3.144, 23.15], [8.161, 1.673, 21.768], [8.718, 2.876, 18.798], [2.914, 5.81, 22.052], [4.905, 5.414, 15.584], [4.672, 9.65, 21.569], [6.445, 8.532, 18.764], [2.914, 7.246, 23.577], [4.669, 4.401, 21.57], [4.664, 3.144, 23.152], [9.332, 1.188, 15.56], [3.019, 1.905, 16.181], [9.804, 1.784, 17.549], [8.164, 6.923, 21.766], [8.396, 5.966, 17.774], [9.64, 8.414, 19.254], [8.162, 4.397, 21.572], [0.869, 9.675, 19.444], [10.166, 7.303, 14.027], [1.083, 4.371, 16.219], [4.666, 6.925, 21.764], [9.911, 0.558, 22.055], [1.229, 5.699, 17.889], [9.978, 5.507, 19.927], [8.478, 0.082, 17.627], [6.452, 5.411, 19.8], [8.163, 9.648, 21.572], [8.655, 9.855, 15.594], [6.413, 4.434, 23.529], [9.592, 3.514, 16.32], [5.957, 4.185, 11.789], [1.136, 2.989, 18.03], [1.162, 9.65, 21.568], [8.324, 4.65, 19.392], [9.916, 7.246, 23.578], [4.797, 9.646, 19.464], [4.667, 8.394, 23.153], [1.161, 1.673, 21.761], [2.899, 6.898, 18.132], [1.373, 8.299, 18.049], [6.43, 0.346, 19.987], [3.361, 7.902, 16.456], [6.415, 5.808, 22.056], [4.664, 1.675, 21.762], [9.913, 5.809, 22.054], [6.414, 9.684, 23.531], [2.915, 9.687, 23.52], [2.793, 0.269, 19.852], [2.911, 1.996, 23.576], [9.852, 0.435, 19.918], [2.806, 1.512, 18.063], [0.979, 0.39, 17.781], [9.914, 1.996, 23.579], [0.925, 3.497, 14.436], [4.578, 5.73, 17.823], [10.015, 8.498, 16.236], [4.024, 2.806, 18.919], [0.128, 7.092, 12.095], [9.666, 2.664, 14.218], [7.752, 3.462, 13.837], [2.813, 3.941, 13.692], [2.946, 4.897, 15.65], [2.966, 1.792, 11.681], [3.098, 1.942, 13.603], [10.153, 7.082, 17.737], [5.991, 7.297, 16.098], [0.595, -0.367, 13.256], [2.909, 5.439, 19.897], [1.301, 0.352, 14.952], [6.538, 4.682, 16.472], [4.869, 6.671, 13.98], [1.673, 9.125, 16.037], [3.639, 8.049, 19.506], [4.942, 9.216, 16.191], [6.482, 6.661, 17.888], [8.302, 5.052, 15.777], [3.066, 7.294, 13.398], [9.398, 9.173, 13.818], [5.122, 3.857, 14.216], [1.147, 4.482, 19.512], [6.548, 7.689, 14.17]]}, "run_times": ["melt and quench of 2 cells with the learned potential PET-MAD, 64 runs (171 atoms): 2,186 to 6,576 s each on 4 vCPUs (AMD EPYC, Intel Xeon).", "r²SCAN relaxation, 127 runs (171 atoms): 106 to 808 s each on 16 vCPUs (AMD EPYC, Intel Xeon).", "HSE06 single point, 4 runs (171 atoms): 643 to 748 s each on 16 vCPUs (AMD EPYC)."]}